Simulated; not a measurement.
{"formula": "Ti3W", "space_group": "P2_1/m", "property": "relaxed structure and formation energy", "method": {"name": "r²SCAN", "program": "dft", "known_error": "On alloys and other crystals with few anions or none in our tests, it missed measured formation enthalpies by 0.05 eV per atom and volumes by 1.5% on average. Its competing phases and elements may have used one too. Put on one zero, their energies agreed within 0.13 meV per atom in nine of ten, but about one magnetic run in fifty ended in another state."}, "notes": ["A learned potential took the relaxation's first steps, and DFT finished it. No distortion of lower symmetry was looked for, except any that an order of spins or orbitals brings, so the crystal may be unstable against one.", "The values with spin–orbit coupling rest on a further run, with no atom moved. All the others leave it out.", "The hull is built from a list of measured and predicted phases of these elements, in the same method. Most of those were relaxed by a learned potential and then loosely by DFT, which in a few left the potential's cell as it was.", "In our tests the cohesive energies of 22 transition metals missed by 0.4 eV per atom on average, and a compound carries its elements' errors in proportion.", "The states at the Fermi level are averaged over about 0.1 eV.", "A label such as Ti1 counts that element's sites, in the structure's order.", "The formation energy is relative to ω-Ti (lower in r²SCAN than its usual form) and bcc W.", "Our list of phases has no other structure of this formula, so none was compared."], "values": {"formation_energy_eV_per_atom": 0.042, "energy_above_hull_meV_per_atom": 69, "cohesive_energy_eV_per_atom": 5.46, "band_gap_eV": 0.0, "states_at_fermi_level_per_eV_per_atom": 1.42, "unenhanced_sommerfeld_coefficient_mJ_per_K2_per_mol_of_atoms": 3.36, "density_g_per_cm3": 8.09, "volume_Å3_per_atom": 16.81, "magnetic_order": "none", "formation_energy_with_spin_orbit_eV_per_atom": 0.05, "band_gap_with_spin_orbit_eV": 0.0, "states_at_fermi_level_with_spin_orbit_per_eV_per_atom": 1.43, "dimensions_of_bonding": 3, "is_polar": false, "nearest_neighbours_Å": {"W–W": 2.67, "Ti–W": 2.71}, "neighbours": {"Ti1": "3 W (2 at 2.71 and 1 at 3.44 Å) and 10 Ti at 2.75 to 3.17 Å", "Ti2": "3 W (2 at 2.71 and 1 at 3.16 Å) and 10 Ti at 2.88 to 3.17 Å", "Ti3": "4 W (2 at 2.71, 1 at 3.17 and 1 at 3.48 Å) and 10 Ti at 2.86 to 3.17 Å", "W": "4 W (2 at 2.67 and 2 at 3.17 Å) and 10 Ti (6 at 2.71 and 4 at 3.16 to 3.48 Å)"}, "lowest_mixture_of_other_formulas": [{"formula": "Ti", "share_of_atoms": 0.688}, {"formula": "TiW4", "space_group": "R-3m", "share_of_atoms": 0.312, "formation_energy_eV_per_atom": -0.085, "structure_is_from": "our own calculations"}], "energy_above_that_mixture_meV_per_atom": 69}, "structure": {"cell": {"a": 6.652, "b": 3.165, "c": 7.103, "beta": 115.94}, "sites": [["Ti", "2e", 0.0213, 0.25, 0.3516], ["Ti", "2e", 0.5862, 0.25, 0.3794], ["Ti", "2e", 0.7994, 0.25, 0.8746], ["W", "2e", 0.3278, 0.25, 0.8862]], "relaxed_in": "r²SCAN", "before_relaxation": {"source": "a calculated one from the Alexandria database", "space_group": "P2_1/m", "cell": {"a": 6.63, "b": 3.183, "c": 7.093, "beta": 115.73}, "sites": [["Ti", "2e", 0.0247, 0.25, 0.3535], ["Ti", "2e", 0.5851, 0.25, 0.3791], ["Ti", "2e", 0.8006, 0.25, 0.8742], ["W", "2e", 0.3255, 0.25, 0.885]]}}, "notes_on_the_results": {"notes": ["The relaxed crystal is itself among the listed phases, one from Alexandria.", "No lower state came from starting with parallel or opposed spins."]}, "run_times": {"relaxation_and_ground_state": ["The learned potential PET-MAD, first guess at the structure, which DFT may not use (8 atoms): 10 s on 4 vCPUs (Intel Xeon).", "r²SCAN single point, 19 runs (8 atoms): from 9 s (240 k-points, light settings) to 43 s (240 k-points, spin-polarised, light settings) on 4 vCPUs (AMD EPYC), summing to 8.0 min.", "r²SCAN single point (8 atoms, 672 k-points): 10 s on 16 vCPUs (AMD EPYC).", "r²SCAN relaxation (8 atoms, 300 k-points, 7 steps): 12 s on 16 vCPUs (AMD EPYC).", "r²SCAN single point with band energies (8 atoms, 336 k-points, bands at 456 k-points): 11 s on 16 vCPUs (AMD EPYC).", "r²SCAN single point with density of states (8 atoms, 144 k-points, 1,152-point k-mesh for the density of states): 8 s on 16 vCPUs (AMD EPYC).", "r²SCAN+SOC single point with density of states (8 atoms, 144 k-points, 1,152-point k-mesh for the density of states): 25 s on 16 vCPUs (AMD EPYC).", "Together these used 50 vCPU-minutes."]}}